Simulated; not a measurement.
{"stack_from_the_bottom_up": "Al(111) | about 7.5 O atoms per nm² | Al(111)", "subject": "The electrical resistance and the adhesion of a join that holds foreign atoms, such as an etch, a precursor or the air leaves, as at the floor of a via in a chip's wiring.", "series": ["Conductors on both sides of about 7.5 O atoms per nm² (what changes is the conductor)", "O between two crystals of Al(111) (what changes is its amount)", "About 7.5 foreign atoms per nm² between two crystals of Al(111) (what changes is their element)"], "method": {"structure": "Plane-wave PAW r²SCAN in our DFT code, at 0 K, with a smooth cutoff centred on 540 eV and no spin–orbit coupling. The slab has 95 atoms and 62 Å², with vacuum beyond it and a dipole correction. Its crystals share one plane lattice, at which each bulk was relaxed along the normal. Each lead's outer planes keep that bulk's spacing, and the upper ones move as one block. The rest was relaxed with 12 k-points in the plane and 0.2 eV of Gaussian smearing, without spin.", "search": "The learned potentials PET-MAD-XS and PET-MAD proposed forms, in 1,170 relaxations and short anneals. Those varied each crystal's translation and twin, the foreign atoms' places, and the number of each lead's atoms at its face (by whole formula units), which come from or go to its bulk. 3 of 4 independent searches ended within 0.01 J/m² of PET-MAD's lowest. r²SCAN relaxed 13 forms, and the lowest that kept both leads' crystals whole is given. The faces, their orientation and the repeat were chosen, and the foreign atoms were kept at the join and from forming a gas's molecules, so their loss wasn't tried.", "resistance": "Landauer transmission at zero bias between two semi-infinite perfect crystals, from plane-wave PAW DFT in our DFT code, in r²SCAN, PBEsol and LAK (the meta-GGA of Lebeda, Aschebrock and Kümmel), all on one structure. The junction's potential comes from a slab of 185 atoms, with about 15 Å or more of each crystal, k-points that span 38 Å or more, a Gaussian smearing of 0.1 eV and no search for lower electronic states. Each crystal's potential comes from a bulk run of its own. The plane waves fade out smoothly around 540 eV in r²SCAN, 510 eV in PBEsol and 570 eV in LAK. The conductance per area, G, is averaged over the electrons' energies at 300 K, with the atoms at rest, and is summed over 100 inequivalent k-points in r²SCAN, on a fixed mesh of 14×14. With G₁ and G₂ the perfect crystals' ballistic conductances, the specific resistance is 1/G − (1/G₁ + 1/G₂)/2, a formula that takes the arriving electrons' directions to be randomised. 1 fΩ m² is 10⁻¹⁵ Ω m².", "adhesion": "The work of separation is the least that was found for a cut at the join, with the foreign atoms free to take any place on either face, so a fast crack may need more. The leads' atoms only relax after each such move, though that can rebuild a face. None comes from or goes to the bulk on parting, so the faces keep any vacancies of the join. The potentials relaxed 695 partings, and r²SCAN their best 6. Those came from two independent searches, whose works agreed within 0.01 J/m². They tried other places for the foreign atoms only in cuts that ran among them or within about a plane of the nearest, though then from any depth, and only relaxed the other cuts. Each half keeps the stack's plane lattice, and was shaken and relaxed by r²SCAN, with no other search for reconstructions. The energies are single points with 28 k-points and 0.15 eV of smearing, extrapolated to none, each with a search for lower electronic states, which tries other magnetic orders in r²SCAN only. PBEsol and RPBE use r²SCAN's structures, scaled evenly to their own mean volume of the two leads."}, "checks_and_errors": {"resistance": "This method missed its lab check. On sharp joins of 27 pairs of elemental metals, the main method differed from the resistances measured in cold, mostly sputtered multilayers by a factor of 1.8 on average, with 16 too high, and several off by over threefold. A magnet counted by a quarter of the sum of its two spins' resistances. Without the 4 pairs that mix most in those samples the mean factor was 1.6. Where two pairs' measurements differ by over 75%, it ordered them rightly 83% of the time. Through a layer of h-BN it was many orders of magnitude under the one measurement, whose transferred sheet may not have been in clean contact. We found no usable measurement for a conducting liner, a residue or a compound's join. As a second code, SIESTA with TBtrans repeated 88 of our smaller junctions in PBEsol, on the same structures and by the same formula. Of those, 53 had a liner or residue, and 81 were drawn at random. It gave no result on 2 more. It hadn't finished 2 more. Our DFT code's whole resistance differed from SIESTA's by a median 1.9%, and by at most 17%.", "adhesion": "Works of adhesion missed our lab check, on 12 similar pairs, nearly all with Cu. Clean cells at 0 K differed from the measurements, most of which were made hot, by 99% of their size on average (10 too high).", "our_tests_of_these_stacks": "In 12 stacks, longer leads with refined k-points moved the resistance by under 4%, but by 9% through graphene. In eight, denser k-points moved the work by under 1%. The structure is far less sure. Nearly tied forms have differed twofold in resistance. In ten such joins a repeat of 1.6 to 2 times the area, with nearly the same amount, changed the resistance by a median 11% and by up to 33%. It changed the work by a median 11% and by up to 43%, except that the weakest join's doubled. Those changes include any misses of the searches. In 12 drawn at random, a search of twice the effort from another seed ended over 0.01 J/m² lower twice and higher twice, by up to 0.09 J/m² (about 4% of a typical work). ", "limits": "A join with foreign atoms is in the lowest form that was found with the conductors' faces free to rearrange, and not as a process would leave it. Leads of one conductor are aligned or twinned, so their clean join has no ordinary grain boundary and little or no resistance, whereas two conductors' has its own. The repeat is too small for wide islands. Semilocal functionals can make an oxide or a halide conduct too well."}, "layers_in_r²SCAN": {"lower Al": {"crystal": "fcc", "surface_cells": 9, "principal_strains_in_the_plane_percent": [0.0, 0.0], "strain_along_the_normal_percent": 0.0}, "O": {"atoms": {"O": 5}, "atoms_per_nm2": 8.0, "range_of_their_heights_A": 0.02}, "upper Al": {"crystal": "fcc", "surface_cells": 9, "principal_strains_in_the_plane_percent": [0.0, 0.0], "strain_along_the_normal_percent": 0.0, "least_angle_between_its_closest_rows_and_those_of_the_crystal_below_deg": 0, "orientation": "the lower lead's"}, "the_conductor's_atoms_at_the_join_beyond_two_perfect_faces": 0}, "resistance": {"by_method": {"r²SCAN": {"specific_resistance_fOhm_m2": 0.844, "conductance_per_fOhm_m2": 0.6417, "perfect_crystal's_ballistic_conductance_per_fOhm_m2": 1.4, "percent_of_channels_reflected": 54.2, "change_in_the_resistance_on_every_other_k_point_percent": 0.1}, "PBEsol": {"specific_resistance_fOhm_m2": 0.773, "conductance_per_fOhm_m2": 0.6894, "perfect_crystal's_ballistic_conductance_per_fOhm_m2": 1.48, "percent_of_channels_reflected": 53.3, "change_in_the_resistance_on_every_other_k_point_percent": -0.9}, "LAK": {"specific_resistance_fOhm_m2": 0.883, "conductance_per_fOhm_m2": 0.6206, "perfect_crystal's_ballistic_conductance_per_fOhm_m2": 1.37, "percent_of_channels_reflected": 54.8, "change_in_the_resistance_on_every_other_k_point_percent": 1.1}}, "range_across_methods_as_percent_of_their_mean": 13.3, "what_it_adds_to_a_via_of_10_by_10_nm_in_r²SCAN_ohm": 8.44}, "adhesion": {"the weakest cut": {"work_of_separation_J_m2": {"r²SCAN": 0.87, "PBEsol": 1.06, "RPBE": 0.53}, "O_atoms_on_each_half": {"lower": 0, "upper": 5}, "outer_layers_of_each_relaxed_half_ending_at_its_face": {"lower": "9 Al / 9 Al", "upper": "9 Al / 9 Al / 5 O"}, "work_functions_of_the_parted_faces_in_r²SCAN_eV": {"lower half": 4.11, "upper half": 4.24}}}, "other_low_forms": [{"r²SCAN_energy_over_the_given_form_J_m2": 0.008, "r²SCAN_specific_resistance_fOhm_m2": 0.837}, {"r²SCAN_energy_over_the_given_form_J_m2": 0.045, "the_conductor's_atoms_at_the_join_beyond_two_perfect_faces": -1, "r²SCAN_specific_resistance_fOhm_m2": 0.903}], "with_copper_for_comparison": {"Cu(111) | about 7.5 O atoms per nm² | Cu(111)": {"specific_resistance_fOhm_m2": {"r²SCAN": 1.27, "PBEsol": 1.19, "LAK": 1.32}, "work_of_separation_J_m2": {"r²SCAN": 1.55, "PBEsol": 1.49, "RPBE": 0.67}}}, "bonds_and_charges_in_r²SCAN": {"O": {"its_atoms": {"O": {"atoms": 5}}, "their_neighbours": {"O-O": {"shortest_A": 2.71}, "O-Al": {"shortest_A": 1.86, "within_2.24_A": {"for_each_atom": 4.0, "mean_A": 1.9}}}, "the_leads'_atoms_that_it_touches_beyond_that_range": {"Al": {"atoms": 13}}}, "the leads' deeper relaxed planes": {"lower Al": {"Al": {"atoms": 18}}, "upper Al": {"Al": {"atoms": 18}}}}, "notes": ["From the bottom up, the repeat's layers of atoms around the O are 9 Al / 5 O / 9 Al / 9 Al, with 1.9, 0.8 and 2.3 Å between their mean heights. The plane there that the fewest bonds between the leads' atoms cross has 27% as many as in the lower crystal, counting a bond as fading from 2.91 to 3.25 Å."], "structure": {"about": "The relaxed slab. Its first 18 atoms and its next 18 are perfect crystal, which the lower and the upper lead continue.", "cell_A": [[8.4739, 0.0, 0.0], [-4.237, 7.3386, 0.0], [0.0, 0.0, 35.0]], "atoms_A": [["Al", 2.825, 3.262, 8.806], ["Al", 1.412, 5.708, 8.806], ["Al", 4.237, 0.815, 8.806], ["Al", 5.649, 3.262, 8.806], ["Al", 4.237, 5.708, 8.806], ["Al", 7.062, 0.815, 8.806], ["Al", 0.0, 3.262, 8.806], ["Al", -1.412, 5.708, 8.806], ["Al", 1.412, 0.815, 8.806], ["Al", 1.412, 4.077, 6.5], ["Al", 0.0, 6.523, 6.5], ["Al", 2.825, 1.631, 6.5], ["Al", 4.237, 4.077, 6.5], ["Al", 2.825, 6.523, 6.5], ["Al", 5.649, 1.631, 6.5], ["Al", -1.412, 4.077, 6.5], ["Al", -2.825, 6.523, 6.5], ["Al", 0.0, 1.631, 6.5], ["Al", -1.443, 7.32, 25.4], ["Al", 1.381, 2.427, 25.4], ["Al", -0.031, 4.873, 25.4], ["Al", 1.381, 7.32, 25.4], ["Al", 4.206, 2.427, 25.4], ["Al", 2.794, 4.873, 25.4], ["Al", 4.206, 7.32, 25.4], ["Al", 7.031, 2.427, 25.4], ["Al", 5.618, 4.873, 25.4], ["Al", -0.031, 6.504, 27.706], ["Al", 2.794, 1.612, 27.706], ["Al", 1.381, 4.058, 27.706], ["Al", 2.794, 6.504, 27.706], ["Al", 5.618, 1.612, 27.706], ["Al", 4.206, 4.058, 27.706], ["Al", -2.856, 6.504, 27.706], ["Al", -0.031, 1.612, 27.706], ["Al", -1.443, 4.058, 27.706], ["Al", 7.056, 0.809, 15.76], ["Al", 5.648, 3.257, 15.79], ["Al", 4.237, 5.714, 15.793], ["Al", 1.402, 0.791, 15.707], ["Al", -0.025, 3.261, 15.703], ["Al", -1.444, 5.688, 15.741], ["Al", 4.248, 0.81, 15.707], ["Al", 2.859, 3.281, 15.701], ["Al", 1.411, 5.719, 15.706], ["Al", 5.657, 1.649, 13.401], ["Al", 4.252, 4.095, 13.409], ["Al", 2.837, 6.535, 13.405], ["Al", 0.0, 1.637, 13.398], ["Al", -1.421, 4.084, 13.407], ["Al", -2.83, 6.521, 13.41], ["Al", 2.827, 1.635, 13.39], ["Al", 1.414, 4.088, 13.396], ["Al", 0.004, 6.531, 13.387], ["Al", 4.238, 2.452, 11.099], ["Al", 2.827, 4.896, 11.1], ["Al", 5.651, 0.006, 11.097], ["Al", -1.415, 2.451, 11.097], ["Al", -2.824, 4.898, 11.097], ["Al", -0.001, 0.003, 11.099], ["Al", 1.41, 2.448, 11.094], ["Al", -0.002, 4.892, 11.099], ["Al", 2.82, 0.004, 11.099], ["Al", 7.017, 2.444, 18.421], ["Al", -2.818, 4.896, 18.306], ["Al", 4.216, 7.288, 18.412], ["Al", 1.41, 2.445, 18.623], ["Al", -0.102, 4.92, 18.523], ["Al", -1.437, 7.235, 18.527], ["Al", 4.342, 2.51, 18.438], ["Al", 2.931, 4.945, 18.448], ["Al", 5.767, 0.063, 18.413], ["Al", -0.05, 1.598, 20.762], ["Al", -1.46, 4.047, 20.77], ["Al", -2.868, 6.49, 20.772], ["Al", 2.833, 1.606, 20.782], ["Al", 1.399, 4.095, 20.781], ["Al", -0.015, 6.51, 20.779], ["Al", 5.632, 1.617, 20.772], ["Al", 4.23, 4.068, 20.769], ["Al", 2.806, 6.511, 20.773], ["Al", 1.387, 0.788, 23.07], ["Al", -0.021, 3.234, 23.062], ["Al", -1.434, 5.683, 23.09], ["Al", 4.216, 0.784, 23.084], ["Al", 2.799, 3.238, 23.071], ["Al", 1.386, 5.688, 23.086], ["Al", 7.031, 0.788, 23.095], ["Al", 5.622, 3.233, 23.098], ["Al", 4.21, 5.68, 23.099], ["O", 1.452, 0.872, 17.634], ["O", 0.068, 3.264, 17.628], ["O", 2.779, 3.233, 17.646], ["O", 1.377, 5.675, 17.646], ["O", 4.195, 0.795, 17.645]]}, "run_times": ["r²SCAN relaxation of a bulk crystal, in our DFT code (1 atoms): 6 s on 16 vCPUs (Intel Xeon).", "r²SCAN relaxation of the bulk crystals on their common plane lattice, in our DFT code (1 atoms): 12 s on 16 vCPUs (Intel Xeon).", "search for the stack's forms with the learned potentials PET-MAD-XS and PET-MAD, 4 runs (95 atoms): 929 to 3,211 s each on 16 vCPUs (AMD EPYC, Intel Xeon).", "r²SCAN relaxation of the stack, in our DFT code, 13 runs (92 to 95 atoms): 73 to 184 s each on 16 vCPUs (AMD EPYC, AMD EPYC 9R45, Intel Xeon, Intel Xeon 6975P-C, Intel Xeon Platinum 8488C).", "r²SCAN single point of a strained bulk crystal, in our DFT code (1 atoms): 7 s on 16 vCPUs (Intel Xeon 6975P-C).", "r²SCAN single point, in our DFT code, 5 runs (45 to 95 atoms): 155 to 498 s each on 16 vCPUs (AMD EPYC 9755, Intel Xeon, Intel Xeon 6975P-C, Intel Xeon Platinum 8488C).", "search for the weakest cut with the learned potentials PET-MAD-XS and PET-MAD, 2 runs (95 atoms): 154 to 190 s each on 16 vCPUs (AMD EPYC).", "r²SCAN relaxation of one of the parted halves, in our DFT code, 12 runs (45 to 50 atoms): 17 to 42 s each on 16 vCPUs (AMD EPYC, Intel Xeon, Intel Xeon 6975P-C).", "PBEsol relaxation of a bulk crystal, in our DFT code (1 atoms): 3 s on 16 vCPUs (AMD EPYC).", "PBEsol single point, in our DFT code, 3 runs (45 to 95 atoms): 110 to 356 s each on 16 vCPUs (AMD EPYC, Intel Xeon, Intel Xeon 6975P-C).", "RPBE relaxation of a bulk crystal, in our DFT code (1 atoms): 3 s on 16 vCPUs (AMD EPYC).", "RPBE single point, in our DFT code, 3 runs (45 to 95 atoms): 123 to 351 s each on 16 vCPUs (Intel Xeon, Intel Xeon Platinum 8488C).", "r²SCAN transmission in our DFT code, 3 runs (184 to 185 atoms): 520 to 1,144 s each on 32 vCPUs (AMD EPYC, AMD EPYC 9755, Intel Xeon).", "PBEsol transmission in our DFT code (185 atoms): 412 s on 32 vCPUs (AMD EPYC).", "LAK transmission in our DFT code (185 atoms): 1,242 s on 32 vCPUs (AMD EPYC 9755)."]}